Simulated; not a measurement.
{"formula": "Ni3Cu", "space_group": "C2/m", "property": "optical response and colour of a metal", "method": {"name": "r²SCAN", "program": "dft", "known_error": "In our tests on 21 metals, its reflectance near 633 nm missed the measured one by 4 percentage points in the median, but by 19 to 28 in copper, TiN and AuAl₂, and in an earlier test by 38 in VN."}, "notes": ["The spectrum is that of independent particles, without local fields or spin–orbit coupling. The free electrons' damping isn't calculated, but taken as 0.1 eV. The transitions between bands are smeared by 0.1 eV, and their lifetimes, which would smooth peaks and dips, are left out.", "A reflectance is a flat surface's at normal incidence, and the colour is that of its mirror reflection in daylight. They and ε are means over polarisations. The film is free-standing and has that mean ε, and the sunlight is AM1.5G. The sphere is far smaller than the wavelength, and a value for a range is a mean over photon energy.", "r²SCAN puts the filled d bands of Cu too high, so any transitions from them begin too low, in a true metal by some tenths of an eV. These are the figures of the magnetic order that is given, and can change much with that order. The plasma energy and colour can be far off if the moments are false.", "The lowest plasmon is taken as the first energy at which ε₁ rises through zero with an ε₂ under 2, or under 5 if that zero is sharp. The strongest peak of energy loss can lie far higher. Over 8 eV ε₁ often grazes zero, so the plasmon can be many eV wide, and another zero could have counted. Its energy hasn't been tested against measurement.", "The remaining notes are on the crystal's structure and ground state.", "r²SCAN can give a metal moments that are too large, or that the real one lacks, and can choose the wrong order."], "caution": "The crystal's structure or ground state is in some doubt; see the notes after the results.", "structure": {"cell": {"a": 8.217, "b": 2.471, "c": 4.291, "beta": 100.14}, "sites": [["Ni", "2a", 0, 0, 0], ["Ni", "4i", 0.2522, 0, 0.7542], ["Cu", "2d", 0, 0.5, 0.5]], "relaxed_in": "r²SCAN", "starting_structure": "a calculated one from the Alexandria database"}, "values": {"unscreened_plasma_energy_of_free_electrons_eV": 6.44, "least_unscreened_plasma_energy_over_polarisations_eV": 6.0, "polarisation_of_plasmon_and_onset": "in the direction in which the crystal conducts best", "lowest_plasmon_eV": 11.2, "interband_onset_eV": null, "reflectance_percent": {"450 nm": 62, "550 nm": 67, "633 nm": 69, "650 nm": 70}, "permittivity_at_633_nm": {"ε1": -13, "ε2": 18}, "interband_ε2": {"0.5 eV": 78, "0.75 eV": 55, "1 eV": 36, "1.25 eV": 31, "1.5 eV": 24, "2 eV": 17, "3 eV": 10, "5 eV": 4.2}, "plasmonic_quality_−ε1/ε2_at_633_nm": 0.74, "colour_CIELAB": {"L*": 85, "a*": 0, "b*": 4, "C*": 4}, "sunlight_absorbed_by_an_opaque_piece_percent": 27, "daylight_through_a_10_nm_film_percent": 24, "width_of_hyperbolic_range_eV": 0.0, "absorption_of_a_small_sphere_in_water_um2_per_um3": {"400 to 700 nm": 17, "700 to 1350 nm": 3.4}, "mean_interband_ε2_from_800_to_2500_nm": 42}, "ground_state": {"method": "r²SCAN", "program": "dft", "energy_above_hull_meV_per_atom": 38, "magnetic_order": "ferromagnetic"}, "notes_on_the_results": {"notes": ["The free electrons' plasma energy is 6.44 eV (6.8 along b, 6.5 perpendicular to the ab plane and 6.0 along a). The plasmon is given for light polarised in the direction in which the crystal conducts best. That polarisation's ε₁ first rises through zero at 4.97 eV, but with an ε₂ of 4.1 that is too damped to count as a plasmon. With such a loss a zero counts only if its width is under a fifth of its energy, and this one's width is 1.01 eV. The lowest zero that is sharp, or has little loss, is the plasmon at 11.20 eV.", "Up to 8 eV, the mean ε₂ of the transitions between bands has a local peak of 8.0 at 5.9 eV. For light polarised in the direction in which the crystal conducts best, the ε₂ of the transitions between bands is already over 1 at 0.3 eV, the lowest energy that is looked at, so no onset is given. A clear window, in which it stays under 1 just above the plasmon, is looked for only where the plasmon lies under 5 eV.", "At 633 nm, depending on the polarisation, the reflectance runs from 68 to 71%, a contrast of 2 points by the unrounded values.", "Between 0.5 and 5 eV, a small sphere of it in water absorbs with its most prominent peak at 4.60 eV, where its cross-section for each volume is 100 μm² per μm³ and ε is −2.1 + 4.4i. The sphere's plasmon needs ε₁ near −3.5 and a small ε₂.", "The remaining notes are on the crystal's structure and ground state.", "Another structure of this formula, one from Alexandria in space group R-3m, lies 12 meV per atom below the crystal."]}, "run_times": {"this_property": ["r²SCAN single point with independent-particle optics (4 atoms, 5,184 k-points, 31 empty bands, spin-polarised): 13 min on 16 vCPUs (AMD EPYC)."]}}